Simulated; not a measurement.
{"formula": "LiN3", "space_group": "C2/m", "property": "relaxed structure and ground state", "method": {"name": "B3LYP", "program": "dft", "in_general": "The crystal is relaxed with density functional theory in a plane-wave PAW code, using B3LYP, a hybrid functional that was fitted to molecules, with a fifth of exact exchange, with spin. DFT starts from a learned potential's guess (PET-MAD or PET-OMat) where that lies near the starting structure, and from the starting structure too where the guess goes far. A few collinear magnetic orders are tried wherever a moment survives, and the relaxation keeps the starting symmetry unless such an order lowers it. All this is at 0 K, for perfectly ordered crystals, without zero-point energy, spin–orbit coupling, a Hubbard U or long-range dispersion forces. Here r²SCAN relaxes each crystal first and searches its magnetic orders. B3LYP then relaxes it again on a coarser k-mesh, and its energy is corrected to the usual mesh by the change that r²SCAN shows between the two. In HSE06, where we tested it, that leaves an error of about 2 meV per atom in an insulator, and up to 20 in a metal. Where both functionals give a crystal no moments and a gap of over 0.15 eV, and r²SCAN shows that the coarser mesh displaces its structure, that is corrected in the same way."}, "structure": {"cell": {"a": 5.673, "b": 3.378, "c": 4.984, "beta": 108.11}, "sites": [["Li", "2a", 0, 0, 0], ["N", "2d", 0, 0.5, 0.5], ["N", "4i", 0.3942, 0, 0.2585]], "relaxed_in": "B3LYP", "starting_structure": "a calculated one from the Materials Project", "before_relaxation": {"space_group": "C2/m", "cell": {"a": 5.503, "b": 3.269, "c": 4.84, "beta": 104.78}, "sites": [["Li", "2a", 0, 0, 0], ["N", "2d", 0, 0.5, 0.5], ["N", "4i", 0.3846, 0, 0.2592]]}}, "values": {"volume_Å3_per_atom": 11.35, "density_g_per_cm3": 1.79, "formation_energy_eV_per_atom": -0.032, "band_gap_eV": 5.36, "least_direct_gap_eV": 5.91, "magnetic_order": "none"}, "notes_on_the_results": {"notes": ["Relaxed LiN₃: space group C2/m, 4 atoms in the primitive cell, 11.35 Å³ per atom, 1.79 g/cm³", "Neighbours: Li has 6 N (2 at 2.21 and 4 at 2.31 Å) [LiN₆ octahedron, angles 86 to 94°]. N1 has 2 N at 1.17 Å (180° apart). N2 has 1 N at 1.17 Å and 3 Li (1 at 2.21 and 2 at 2.31 Å). The shortest Li–Li distance is 3.30 Å.", "Formation energy: −0.032 eV per atom, from bcc Li (space group Im-3m) and N₂ molecules.", "Magnetism: no moments.", "r²SCAN had relaxed the crystal to 10.69 Å³ per atom.", "Band gap (B3LYP): 5.36 eV, indirect, from the zone-boundary point k = (0, 0, 0.5) to the zone-boundary point k = (1, 0, −0.5). The least direct gap is 5.91 eV, at the zone-boundary point k = (0.5, 0.5, −0.5). On this structure r²SCAN's gap is 4.15 eV, and its least direct gap is 4.69 eV. Here k is in the reciprocal axes of the conventional cell."]}, "run_times": {"this_calculation": ["r²SCAN single point, 4 runs (4 atoms): from 3 s (75 k-points) to 8 s (968 k-points) on 4 vCPUs (AMD EPYC), summing to 21 s.", "r²SCAN relaxation (4 atoms, 196 k-points, 8 steps): 8 s on 4 vCPUs (AMD EPYC).", "B3LYP relaxation (4 atoms, 75 k-points, 8 steps): 13 s on 16 vCPUs (Intel Xeon).", "r²SCAN single point with band energies, 3 runs (4 atoms, 196 k-points): from 3 s (bands at 54 k-points) to 7 s (bands at 358 k-points) on 4 vCPUs (AMD EPYC), summing to 15 s.", "B3LYP single point with band energies (4 atoms, 108 k-points, bands at 5 k-points): 4 s on 16 vCPUs (AMD EPYC).", "Together these used 7.5 vCPU-minutes."]}}